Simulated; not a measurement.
{"formula": "HgZn3Se4", "space_group": "Pmn2_1", "property": "point defect", "of": {"defect": "Fe on Zn's site", "site": ["Zn", "2a", 0, 0.8261, 0.4948]}, "method": {"name": "r²SCAN+rVV10 supercell at one k-point, searched from several starting structures in PBEsol, corrected for its size, and set against HSE06's band edges", "program": "VASP 6.6.1, with our DFT code for the band edges and the permittivity, and pydefect 0.10.1 for the correction", "known_error": "Twenty-nine levels of Ti to Cu, nearly all in tetrahedral semiconductors, were 0.2 eV from measured ones on average, but both in gaps of over 3.5 eV were 0.8 too high; formation energies were 0.5 eV off for Schottky and Frenkel pairs, nearly all in halides, and a like calculation of neutral oxygen vacancies was 0.8 eV off."}, "notes": ["Charges from +2 to −2 were calculated, in a supercell of 48 atoms whose images lie 9.7 Å apart. There, at one mean-value k-point, away from Γ, VASP relaxed 27 defect structures with PBEsol, and then, with r²SCAN+rVV10, the best at each charge that the defect held. A relaxation stops, often at its first step in the second functional, once it is predicted to gain under 4 meV more in the first or 8 meV in the second, and that gain is counted. One that runs out of steps may have up to 50 meV left. The size correction (after Kumagai and Oba) uses a static permittivity of 10.9 to 11.7 by axis. Of two sites it is on the one that is lowest at a charge of 0, by 0.06 eV in PBEsol. Its other charges were started only there, and on another site its levels may differ.", "An electron that might trap itself beside it wasn't sought. Only the nearest neighbours are listed, so longer bonds may be left out.", "The remaining notes are on the crystal's structure and ground state.", "Without spin–orbit coupling, a narrow gap in r²SCAN+rVV10 of a compound of Sb, Te, Hg or Tl can be too wide as well as too narrow."], "caution": "Some of these results are doubtful; see the notes after them.", "values": {"host_band_gap_eV": 1.69, "stable_charges": [1, 0], "further_charges_may_be_stable": true, "transition_levels": [{"charges": "+1/0", "above_valence_band_eV": 0.71, "below_conduction_band_eV": 0.98}], "formation_energy_with_fermi_level_at_valence_band_top_eV": {"+1": -0.42, "0": 0.3, "-1": 2.31}, "formation_energy_with_fermi_level_in_mid_gap_eV": 0.3, "growth_for_these_energies": {"favours_the_defect": "most", "chemical_potentials_from_elements_at_0_K_eV": {"Fe": -0.26, "Zn": -1.15}, "in_equilibrium_with": ["the phases into which the crystal would decompose, in its place", "elemental Hg", "solid HgSe from the Materials Project", "solid ZnSe from the Materials Project", "solid Fe₄Se₅ from our own calculations"]}, "unpaired_electrons": {"+1": 5, "0": 4}, "capture_of_a_carrier": {"charge_before": 1, "captures": "electron", "zero_phonon_line_eV": 0.98, "relaxation_energy_eV": 0.19, "mean_phonon_energy_meV": 23, "huang_rhys_factor": 8.3, "classical_barrier_to_nonradiative_capture_eV": 0.83, "emission_peak_if_radiative_eV": 0.79, "emission_width_at_300_K_eV": 0.24}}, "structure": {"cell": {"a": 8.127, "b": 7.031, "c": 6.69}, "sites": [["Hg", "2a", 0, 0.1651, 0], ["Zn", "2a", 0, 0.8261, 0.4948], ["Zn", "4b", 0.2495, 0.3357, 0.4927], ["Se", "2a", 0, 0.161, 0.3953], ["Se", "2a", 0, 0.8109, 0.86], ["Se", "4b", 0.2364, 0.6579, 0.3583]], "relaxed_in": "r²SCAN+rVV10", "starting_structure": "a calculated one from the Alexandria database"}, "ground_state": {"method": "r²SCAN+rVV10", "program": "our DFT code", "energy_above_hull_meV_per_atom": 15, "magnetic_order": "none"}, "notes_on_the_results": {"notes": ["Aligned by the mean electrostatic potential, HSE06's valence-band top lies 0.30 eV below r²SCAN+rVV10's, and its conduction-band bottom 0.28 eV above r²SCAN+rVV10's, whose gap is 1.12 eV with the supercell's settings. These values leave out spin–orbit coupling, which narrows the ground state's gap by 0.10 eV. Unless it is said below, a deep level stays put while those edges move, so its depth changes by that edge's shift.", "No negative state was found to be stable in the gap (though the crossing (0/−1) lies only 0.33 eV inside the conduction band).", "At a charge of 0, with four unpaired electrons and 93% of the atoms' spin on one Fe, it has 4 Se at 2.44 Å, where Zn had 4 Se at 2.44 Å. At a charge of +1, with five unpaired electrons and 83% of the atoms' spin on one Fe, it has 4 Se at 2.41 Å, where Zn had 4 Se at 2.44 Å.", "These energies put the crystal 15 meV per atom above its competing phases of other formulas, which is within the functional's error, so it is taken as level with them, which narrows the chemical potentials' range or fixes them.", "At a charge of +1 the defect can capture an electron from the conduction-band bottom, which frees 0.98 eV. The atoms then move, by 2.4 amu^½ Å in mass-weighted distance, and give 0.19 eV to phonons, so the emission peaks at 0.79 eV. Of that relaxation, 0.08 eV is the correction for the cell's size, mostly for the ions' polarisation beyond it. The motion and its forces are only those within the cell. By the forces that set off that motion, the phonons' mean energy is 23 meV, and so the Huang–Rhys factor is 8.3. That makes the band 0.15 eV wide at half its height in the cold, and 0.24 eV at 300 K. The two states' parabolas cross 0.83 eV up, which is the classical barrier to capture without light. Any error in HSE06's gap passes into these energies. Stiff modes rule the phonons' mean energy, so the Huang–Rhys factor is a lower bound. This isn't the light of a transition within Fe's own d or f shells, which wasn't calculated. In our tests in GaN, this method's emission peaks were 0.15 to 0.9 eV too low.", "Where Fe has a partly filled d or f shell, its levels are less sure, since r²SCAN misplaces such a shell. At a charge of +2 a state with four unpaired electrons lay lowest in PBEsol, but had some of its charge in a band. So the one that was kept, with two unpaired electrons, may be an excited state, and that charge more stable than it seems.", "With the Fermi level at the valence-band top, the formation energy is 0.91 eV at a charge of +2. By these runs that charge is never stable, and in a larger cell the defect may not keep it.", "With the Fermi level less than 0.42 eV above the valence-band top its energy is below zero, so it would form until it had pushed the Fermi level back."]}, "run_times": {"this_property": ["Our DFT code, r²SCAN single point, 2 runs (16 atoms): 26 s (36 k-points) and 62 s (96 k-points) on 4 vCPUs (Intel Xeon).", "Our DFT code, r²SCAN single point with band energies (16 atoms, 36 k-points, bands at 72 k-points): 19 s on 16 vCPUs (AMD EPYC).", "Our DFT code, r²SCAN single point with band energies, 2 runs (16 atoms): 12 s (36 k-points, bands at 5 k-points) and 51 s (54 k-points, bands at 4 k-points) on 4 vCPUs.", "Our DFT code, HSE06 single point (16 atoms, 54 k-points): 4.9 min on 16 vCPUs (AMD EPYC).", "Our DFT code, r²SCAN DFPT Γ-point phonons, permittivity and Born charges with their ground state (16 atoms, 72 k-points, 150-point k-mesh for the density and further k-points of its own for the field's response): 16 min on 4 vCPUs (Intel Xeon 6975P-C).", "pydefect, finite-size charge corrections, 28 runs: 1 to 3 s each on 4 vCPUs (AMD EPYC), summing to 58 s.", "Its runs, timed or not, include those on the perfect crystal, and any on an element, but not those behind its hull of competing phases."]}}